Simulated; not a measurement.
{"formula": "Mg8Sb", "space_group": "I4/mmm", "property": "orbital make-up of the electronic states", "method": {"name": "r²SCAN, with Löwdin's projections of the states", "program": "our DFT code", "known_error": "In our tests on 61 crystals, our DFT code and VASP agreed within 0.05 eV on a centre and 1 point on a share nine times in ten, but another choice of orbitals often changes a share by 10 to 60% of itself, and typically moves a centre by 0.1 eV, or by 0.3 for an early metal's d and 0.7 for a metal's p."}, "notes": ["Our DFT code projects the states on free atoms' orbitals, made orthogonal by Löwdin's method, and our own script averages over energy, so counts and shares are approximate.", "A shell's centre is the mean energy of the middle 80% of its filled states, over all its element's atoms, and its marks are the means around their 10% and 90% points. Its count includes its share of the bonds, so a formally empty shell has one too.", "Energies are from the Fermi level, and states are counted down to −17 eV. A shell may have gaps between its marks, so its centre is a mean and needn't be a level. Weight in a distant band can pull a mark far out, and the centre too.", "Densities of states are of both spins, and are converged to about 5%, except beside narrow peaks and in dips. Those at the Fermi level are averaged over about 0.1 eV, so beside a steep edge they take in its tail.", "These states are calculated without spin–orbit coupling, which would split Sb 5p."], "caution": "Some of these results are doubtful; see the notes after them.", "structure": {"cell": {"a": 9.707, "c": 4.344}, "sites": [["Mg", "8h", 0.332, 0.332, 0], ["Mg", "8i", 0.335, 0, 0], ["Sb", "2a", 0, 0, 0]], "relaxed_in": "r²SCAN", "starting_structure": "a calculated one from the Alexandria database"}, "values": {"filled_shells": {"Sb 5s": {"electrons_per_atom": 1.9, "centre_eV": -9.9, "lower_mark_eV": -10.7, "upper_mark_eV": -4.8}, "Sb 5p": {"electrons_per_atom": 4.7, "centre_eV": -3.49, "lower_mark_eV": -5.6, "upper_mark_eV": -1.5}}, "states_at_the_fermi_level_per_eV_per_atom": 0.4, "mean_states_per_eV_per_atom_in_ranges_from_the_fermi_level": {"−1.5 to 0 eV": 0.34, "−0.3 to 0 eV": 0.39, "0 to 0.3 eV": 0.43, "0 to 1.5 eV": 0.45}, "shares_at_the_fermi_level_percent": {"Sb 5p": 7, "Sb 5s": 1, "the rest": 92}, "states_at_the_fermi_level_per_eV_per_atom_of_its_element": {"Sb 5s": 0.034, "Sb 5p": 0.24}}, "ground_state": {"method": "r²SCAN", "program": "our DFT code", "energy_above_hull_meV_per_atom": 90, "magnetic_order": "none"}, "notes_on_the_results": {"notes": ["Within 1.5 eV of the Fermi level the density of states, per eV and atom and averaged over about 0.1 eV, is highest (0.49) at +0.85 eV. Within 1.5 eV of the Fermi level it is lowest (0.25) at the lower end of that range.", "The rest of the states lies in shells that aren't named, such as most elements' outer s, or in no orbital, as between the atoms. At the Fermi level it is so large that the named shells are a poor description. Most metals' empty p shells aren't projected on, so their neighbours' counts and shares take in part of that weight."]}, "run_times": {"this_property": ["Our DFT code, r²SCAN single point with density of states (9 atoms, 9×9×9 k-mesh, 17×17×17 k-mesh for the density of states): 24 s on 16 vCPUs (AMD EPYC)."]}}